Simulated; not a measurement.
{"formula": "Li2In2SiSe6", "space_group": "Cc", "property": "relaxed structure and ground state", "method": {"name": "r²SCAN+rVV10", "program": "dft", "in_general": "The crystal is relaxed with density functional theory in a plane-wave PAW code, using r²SCAN+rVV10, with spin. That is r²SCAN, a meta-GGA functional, with the nonlocal rVV10 term for dispersion forces. DFT starts from a learned potential's guess (PET-MAD or PET-OMat) where that lies near the starting structure, and from the starting structure too where the guess goes far. A few collinear magnetic orders are tried wherever a moment survives, and the relaxation keeps the starting symmetry unless such an order lowers it. All this is at 0 K, for perfectly ordered crystals, without zero-point energy, spin–orbit coupling or a Hubbard U."}, "structure": {"cell": {"a": 12.67, "b": 7.368, "c": 12.614, "beta": 109.92}, "sites": [["Li", "4a", 0, 0.1016, 0], ["Li", "4a", 0.2102, 0.3007, 0.6654], ["In", "4a", 0.0222, 0.4035, 0.3127], ["In", "4a", 0.3441, 0.0674, 0.0095], ["Si", "4a", 0.2749, 0.2328, 0.2516], ["Se", "4a", 0.0178, 0.2544, 0.4978], ["Se", "4a", 0.1979, 0.2638, 0.0627], ["Se", "4a", 0.2044, 0.0191, 0.8029], ["Se", "4a", 0.2305, 0.4795, 0.335], ["Se", "4a", 0.3959, 0.2364, 0.6222], ["Se", "4a", 0.4635, 0.2485, 0.3021]], "relaxed_in": "r²SCAN+rVV10", "starting_structure": "a measured one from the Crystallography Open Database", "before_relaxation": {"space_group": "Cc", "cell": {"a": 12.621, "b": 7.379, "c": 12.58, "beta": 109.7}, "sites": [["Li", "4a", 0, 0.099, 0], ["Li", "4a", 0.2094, 0.312, 0.6569], ["In", "4a", 0.0208, 0.4053, 0.3112], ["In", "4a", 0.3433, 0.0672, 0.0079], ["Si", "4a", 0.2745, 0.2318, 0.2524], ["Se", "4a", 0.0157, 0.2563, 0.4948], ["Se", "4a", 0.1995, 0.2632, 0.0634], ["Se", "4a", 0.2034, 0.0186, 0.8032], ["Se", "4a", 0.2287, 0.4793, 0.3331], ["Se", "4a", 0.3962, 0.2323, 0.6213], ["Se", "4a", 0.4631, 0.2473, 0.3029]]}}, "values": {"volume_Å3_per_atom": 25.16, "density_g_per_cm3": 4.47, "formation_energy_eV_per_atom": -0.894, "cohesive_energy_eV_per_atom": 3.58, "band_gap_eV": 1.95, "least_direct_gap_eV": 1.95, "magnetic_order": "none"}, "measured": ["Measured at an unlisted temperature: a = 12.621 Å, b = 7.379 Å, c = 12.580 Å and β = 109.70° (Yin et al., Inorganic Chemistry, 2012; COD 4329225). The relaxed volume is 0.4% larger. In the measured cell, the relaxed fractional coordinates put every atom within 0.13 Å of its measured place."], "notes_on_the_results": {"notes": ["Relaxed Li₂In₂SiSe₆: space group Cc, 22 atoms in the primitive cell, 25.16 Å³ per atom, 4.47 g/cm³", "Neighbours: Li1 and Li2 have 4 Se at 2.62 to 2.72 Å [LiSe₄, with angles of 86 to 123°]. In1 and In2 have 4 Se at 2.60 to 2.64 Å [InSe₄, with angles of 92 to 118°]. Si has 4 Se (1 at 2.25, 2 at 2.26 and 1 at 2.27 Å) [SiSe₄ tetrahedron, angles 104 to 117°]. Se1 and Se5 have 2 In at 2.60 to 2.61 Å and 2 Li at 2.63 to 2.65 Å. Se2, Se3, Se4 and Se6 have 1 Si at 2.25 to 2.27 Å, 1 In at 2.61 to 2.64 Å and 1 Li at 2.62 to 2.72 Å. The shortest Li–Si distance is 3.61 Å, In–Si 3.66 Å, In–In 3.89 Å and Li–In 3.98 Å.", "DFT ends in this structure both from the starting structure and from a learned potential's guess.", "Formation energy: −0.894 eV per atom, from bcc Li (space group Im-3m), fcc In (space group Fm-3m), Si (space group Fd-3m) and trigonal Se (space group P3_121).", "Magnetism: no moments survive from a start with parallel spins.", "Band gap (r²SCAN+rVV10): 1.95 eV, direct, at Γ."]}, "run_times": {"this_calculation": ["The learned potential PET-MAD, first guess at the structure, which DFT may not use (22 atoms): 19 s on 4 vCPUs (AMD EPYC).", "r²SCAN+rVV10 single point, 3 runs (22 atoms): from 14 s (18 k-points, spin-polarised) to 44 s (75 k-points) on 16 vCPUs, summing to 93 s.", "r²SCAN+rVV10 relaxation, 2 runs (22 atoms): 15 s (18 k-points, 6 steps) and 28 s (15 k-points, 5 steps) on 16 vCPUs.", "r²SCAN+rVV10 single point with band energies, 2 runs (22 atoms, 24 k-points): 16 s (bands at 5 k-points) and 30 s (bands at 54 k-points) on 16 vCPUs.", "Together these used 50 vCPU-minutes."]}}